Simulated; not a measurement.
{"formula": "Cu2ZnSiTe2S2", "space_group": "Fmm2", "property": "infrared spectrum", "method": {"name": "r²SCAN, from the harmonic vibrations at Γ and the Born charges", "program": "dft", "known_error": "In our tests of r²SCAN on 200 measured infrared and Raman lines of 41 crystals, half of the frequencies were within 1.6% and nine in ten within 7%, soft ones worst, but no intensity was compared with a measurement."}, "notes": ["By symmetry, the optical modes are 3A2, seen in Raman spectra alone; and 6A1 + 6B1 + 6B2, seen in both Raman and infrared spectra.", "Only a few kinds of bond are examined in naming a mode's motion, so it may also stretch others.", "The lines are at their harmonic, transverse frequencies. Stability away from Γ wasn't calculated. Intensities are areas, averaged over directions and for a mole of the formula as it's written. A relative one has the largest as 100, and is null where symmetry forbids the line. Brackets give the direction of the field that is absorbed. Only the main shares of the kinetic energy are given.", "The values leave out spin–orbit coupling.", "The remaining notes are on the crystal's structure and ground state.", "r²SCAN puts Cu's and Ag's filled d levels too high, so such a compound's gap is typically 0.6 to 1.1 eV too narrow, and can close."], "values": {"infrared_active_lines": 18, "strongest_line_cm-1": 417, "its_intensity_km_per_mol": 611, "total_intensity_km_per_mol": 1981, "highest_polar_longitudinal_frequency_cm-1": 444, "lines": [{"frequency_cm-1": 60, "symmetry": "B1 (∥ a)", "relative_intensity": 2, "raman_active": true, "kinetic_energy": "Zn 59%"}, {"frequency_cm-1": 64, "symmetry": "B2 (∥ b)", "relative_intensity": 1, "raman_active": true, "kinetic_energy": "Cu 44%, Te 32%, Zn 16%"}, {"frequency_cm-1": 76, "symmetry": "A2", "relative_intensity": null, "raman_active": true, "kinetic_energy": "Cu 69%, Te 29%"}, {"frequency_cm-1": 94, "symmetry": "A1 (∥ c)", "relative_intensity": 0, "raman_active": true, "kinetic_energy": "Te 47%, Zn 41%"}, {"frequency_cm-1": 95, "symmetry": "B2 (∥ b)", "relative_intensity": 0, "raman_active": true, "kinetic_energy": "Cu 49%, Te 44%"}, {"frequency_cm-1": 111, "symmetry": "B1 (∥ a)", "relative_intensity": 2, "raman_active": true, "kinetic_energy": "Cu 77%"}, {"frequency_cm-1": 148, "symmetry": "A1 (∥ c)", "relative_intensity": 4, "raman_active": true, "kinetic_energy": "Cu 71%, Te 25%"}, {"frequency_cm-1": 153, "symmetry": "B2 (∥ b)", "relative_intensity": 2, "raman_active": true, "kinetic_energy": "Cu 61%, Te 28%"}, {"frequency_cm-1": 155, "symmetry": "B1 (∥ a)", "relative_intensity": 26, "raman_active": true, "kinetic_energy": "Cu 48%, S 19%, Zn 17%"}, {"frequency_cm-1": 168, "symmetry": "A2", "relative_intensity": null, "raman_active": true, "kinetic_energy": "Te 70%, Cu 26%"}, {"frequency_cm-1": 173, "symmetry": "B1 (∥ a)", "relative_intensity": 5, "raman_active": true, "kinetic_energy": "Te 31%, Cu 27%, S 24%"}, {"frequency_cm-1": 180, "symmetry": "A1 (∥ c)", "relative_intensity": 2, "raman_active": true, "kinetic_energy": "Te 58%, Zn 38%"}, {"frequency_cm-1": 189, "symmetry": "B2 (∥ b)", "relative_intensity": 18, "raman_active": true, "kinetic_energy": "Zn 62%, Te 36%"}, {"frequency_cm-1": 247, "symmetry": "A1 (∥ c)", "relative_intensity": 5, "raman_active": true, "kinetic_energy": "S 69%, Te 18%"}, {"frequency_cm-1": 248, "symmetry": "B1 (∥ a)", "relative_intensity": 20, "raman_active": true, "kinetic_energy": "S 82%"}, {"frequency_cm-1": 263, "symmetry": "B2 (∥ b)", "relative_intensity": 13, "raman_active": true, "kinetic_energy": "S 77%, Cu 20%", "motion": "stretches Cu–S"}, {"frequency_cm-1": 281, "symmetry": "A1 (∥ c)", "relative_intensity": 4, "raman_active": true, "kinetic_energy": "S 82%"}, {"frequency_cm-1": 289, "symmetry": "A2", "relative_intensity": null, "raman_active": true, "kinetic_energy": "S 94%", "motion": "stretches Cu–S"}, {"frequency_cm-1": 363, "symmetry": "B2 (∥ b)", "relative_intensity": 47, "raman_active": true, "kinetic_energy": "Si 89%"}, {"frequency_cm-1": 417, "symmetry": "B1 (∥ a)", "relative_intensity": 100, "raman_active": true, "kinetic_energy": "Si 60%, S 40%", "motion": "stretches Si–S"}, {"frequency_cm-1": 420, "symmetry": "A1 (∥ c)", "relative_intensity": 71, "raman_active": true, "kinetic_energy": "Si 67%, S 30%", "motion": "stretches Si–S"}]}, "structure": {"cell": {"a": 7.853, "b": 8.047, "c": 11.154}, "sites": [["Cu", "8b", 0.25, 0.25, 0], ["Zn", "4a", 0, 0, 0.2111], ["Si", "4a", 0, 0, 0.7118], ["Te", "8c", 0, 0.2424, 0.852], ["S", "8d", 0.2293, 0, 0.5991]], "relaxed_in": "r²SCAN", "starting_structure": "a calculated one from the Open Quantum Materials Database"}, "ground_state": {"method": "r²SCAN", "program": "dft", "energy_above_hull_meV_per_atom": 81, "magnetic_order": "none"}, "notes_on_the_results": {"notes": ["The Born charges, as means over directions and each element's atoms, are 0.75 for Cu, 2.22 for Zn, 2.72 for Si, −1.19 for Te and −2.03 for S. A line's dipole needn't follow from the mean Born charges, since their principal values run from 1.64 to 2.59 for Zn, from −1.82 to −0.53 for Te and from −3.05 to −1.37 for S."]}, "run_times": {"this_property": ["r²SCAN DFPT Γ-point phonons, permittivity and Born charges with their ground state (8 atoms, 245 k-points, further k-points of its own for the field's response): 1.8 min on 16 vCPUs (Intel Xeon)."]}}